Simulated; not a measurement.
{"formula": "MnCuGaAl", "space_group": "Pmmm", "property": "relaxed structure and formation energy", "method": {"name": "r²SCAN", "program": "dft", "known_error": "On magnetic metals in our tests, it missed measured formation enthalpies by 0.08 eV per atom and volumes by 2% on average. Its competing phases and elements may have used any of our builds. Put on one zero, their energies agreed within 0.13 meV per atom in nine of ten, but about one magnetic run in fifty ended in another state."}, "notes": ["A learned potential took the relaxation's first steps, and DFT finished it. No distortion of lower symmetry was looked for, except any that an order of spins or orbitals brings, so the crystal may be unstable against one.", "The hull is built from a list of measured and predicted phases of these elements, in the same method. Most of those were relaxed by a learned potential and then loosely by DFT, which in a few left the potential's cell as it was.", "In our tests the cohesive energies of 22 transition metals missed by 0.4 eV per atom on average, and a compound carries its elements' errors in proportion.", "The states at the Fermi level are averaged over about 0.1 eV.", "Our list of phases has no other structure of this formula, so none was compared.", "r²SCAN can give a metal moments that are too large, or that the real one lacks, and can choose the wrong order."], "structure": {"cell": {"a": 3.605, "b": 3.818, "c": 3.885}, "sites": [["Mn", "1a", 0, 0, 0], ["Cu", "1g", 0, 0.5, 0.5], ["Ga", "1f", 0.5, 0.5, 0], ["Al", "1d", 0.5, 0, 0.5]], "relaxed_in": "r²SCAN", "before_relaxation": {"source": "a calculated one from the Alexandria database", "space_group": "Pmmm", "cell": {"a": 3.53, "b": 3.87, "c": 3.911}, "sites": [["Mn", "1a", 0, 0, 0], ["Cu", "1g", 0, 0.5, 0.5], ["Ga", "1f", 0.5, 0.5, 0], ["Al", "1d", 0.5, 0, 0.5]]}}, "values": {"formation_energy_eV_per_atom": -0.22, "energy_above_hull_meV_per_atom": 18, "cohesive_energy_eV_per_atom": 3.61, "band_gap_eV": 0.0, "states_at_fermi_level_per_eV_per_atom": 0.34, "unenhanced_sommerfeld_coefficient_mJ_per_K2_per_mol_of_atoms": 0.79, "density_g_per_cm3": 6.68, "volume_Å3_per_atom": 13.37, "magnetic_order": "ferromagnetic", "kind_of_order_is_decided_in_this_method": true, "net_moment_μB_per_formula_unit": 2.95, "dimensions_of_bonding": 3, "is_polar": false, "nearest_neighbours_Å": {"Cu–Al": 2.63, "Mn–Ga": 2.63}, "neighbours": {"Mn": "4 Ga at 2.63 Å, 4 Al at 2.65 Å and 4 Cu at 2.72 Å [cuboctahedron]", "Cu": "4 Al at 2.63 Å, 4 Ga at 2.65 Å and 4 Mn at 2.72 Å [cuboctahedron]", "Ga": "4 Mn at 2.63 Å, 4 Cu at 2.65 Å and 4 Al at 2.72 Å [cuboctahedron]", "Al": "4 Cu at 2.63 Å, 4 Mn at 2.65 Å and 4 Ga at 2.72 Å [cuboctahedron]"}, "shortest_distances_of_other_pairs_Å": {"Mn–Mn": 3.6, "Cu–Cu": 3.6, "Ga–Ga": 3.6, "Al–Al": 3.6}, "lowest_mixture_of_other_formulas": [{"formula": "Mn2GaAl", "space_group": "Pmmm", "share_of_atoms": 0.429, "formation_energy_eV_per_atom": -0.284, "structure_is_by_analogy": true}, {"formula": "Cu9Al4", "space_group": "P-43m", "share_of_atoms": 0.279, "formation_energy_eV_per_atom": -0.23, "structure_is_from": "the Materials Project"}, {"formula": "MnGa4", "space_group": "Im-3m", "share_of_atoms": 0.179, "formation_energy_eV_per_atom": -0.14, "structure_is_from": "the Materials Project"}, {"formula": "CuAl", "space_group": "C2/m", "share_of_atoms": 0.114, "formation_energy_eV_per_atom": -0.238, "structure_is_from": "the Materials Project"}], "energy_above_that_mixture_meV_per_atom": 18}, "notes_on_the_results": {"notes": ["The formation energy is relative to antiferromagnetic δ-Mn (lower in r²SCAN than its usual form), fcc Cu, α-Ga and fcc Al."]}, "run_times": {"relaxation_and_ground_state": ["The learned potential PET-OMat, first guess at the structure, which DFT may not use (4 atoms): 10 s on 4 vCPUs (AMD EPYC).", "r²SCAN single point, 14 runs (spin-polarised): from 7 s (4 atoms, 180 k-points) to 17 s (8 atoms, 448 k-points, light settings) on 4 vCPUs (AMD EPYC), summing to 3.2 min.", "r²SCAN single point, 3 runs (spin-polarised): from 12 s (8 atoms, 784 k-points) to 17 s (16 atoms, 462 k-points) on 16 vCPUs (AMD EPYC), summing to 42 s.", "r²SCAN relaxation, 5 runs (spin-polarised): from 9 s (4 atoms, 686 k-points, 6 steps) to 31 s (4 atoms, 3,744 k-points, 7 steps) on 16 vCPUs (AMD EPYC), summing to 83 s.", "r²SCAN single point with band energies (4 atoms, 3,744 k-points, bands at 615 k-points, spin-polarised): 16 s on 16 vCPUs (AMD EPYC).", "Together these used 51 vCPU-minutes."]}}